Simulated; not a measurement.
{"material": "amorphous B₀.₈Ge₀.₂O₁.₃₇N₀.₁₅ on InGaAs₂", "family": "amorphous insulators on silicon, germanium and other cubic channels", "design": {"channel": "InGaAs2", "host": "B", "guest": "Ge", "share": 0.2, "nitrogen": 0.1}, "what": "one periodic stack of amorphous B₀.₈Ge₀.₂O₁.₃₇N₀.₁₅ and InGaAs₂(001), with two interfaces", "formula": "Ga24In24As40B56Ge14N12O106", "method": "A stack is periodic, with two abrupt interfaces on InGaAs₂(001), and has no native oxide, interlayer, hydrogen or fixed charge. Both of the channel's faces end in Ga and In. The insulator has just enough extra anions to take the electrons of the faces' cut bonds. The channel is an unstrained, ordered cell of eight atoms, and not a random alloy. The insulator was melted and quenched between the faces by the learned potential PET-MAD, with every mass set to 25 u, under restraints that keep the channel whole, its back bonds free of anions, the anions apart and the film unpolarised. Then r²SCAN relaxed it for up to about eight steps at one k-point, with the channel's inner planes held, and lined up the two sides by the potentials at their atoms. The insulator's edges are medians over 6 cells of the glass alone, which PET-MAD quenched and r²SCAN relaxed. They are from PBE0 with 1/ε∞ of exact exchange, in one snapshot of PET-MAD's zero-point and 300 K vibrations. The channel's edges are HSE06's at r²SCAN's lattice, with the valence edge raised as spin–orbit coupling raises r²SCAN's. The code is our DFT code, but for the channel's lattice and spin–orbit shift and the glass's ε∞, which are VASP's.", "check_against_measurements": {"summary": "This method failed its check, against internal photoemission from one group on 12 channels and photoemission from seven groups on silicon. Between channels, a change in the insulator's conduction edge over the channel's valence edge was 0.68 eV off (root mean square), where 0.5 was allowed and predicting no change gives 0.70. A change of insulator was 0.69 eV off for electrons, against 0.64, and 0.87 for holes, against 0.92. Without silica, both were about twice as far off as predicting no change. Against internal photoemission, the conduction edges of insulators other than silica lay 0.5 eV too low on silicon, on average, and 0.5 eV too high on germanium. Barriers for holes were 0.7 eV too high on average, and Al₂O₃'s and HfO₂'s on silicon 0.9 to 2.3 eV too high. Nine of the alloy channels weren't compared, SiGe among them. The channel's gap, which the barrier for electrons subtracts, is unchecked, as are the density, the permittivity and the bonds.", "properties": {}}, "caveats": ["The potential feels no long-range field, and it sets where the ions near the interface end up, and so the interface's dipole. Melting eight pairs again in r²SCAN moved their mean barriers by up to 0.7 eV, and the standard errors leave that out.", "A stack has a gap if r²SCAN gives it over 0.3 eV at its one k-point. The others are averaged in, and the mean is unsound if they are the majority.", "By our own rule, a cell is partly crystallised if its cations' strongest Bragg peak is over half a perfect crystal's. Glassy ones have 0.15 to 0.4 of it, and some lie between.", "The hybrid's gaps of these glasses can miss those of real films by about 2 eV either way. Silica's is 9.9 eV against a measured 8.9 (Afanas'ev and Stesmans, 2000)."], "this_stack": {"electron_barrier_ev": null, "hole_barrier_ev": null, "r2scan_gap_at_one_k_point_ev": 0.061}, "mean_of_all_stacks": {"electron_barrier_ev": null, "hole_barrier_ev": null, "percent_with_a_gap": 10.0}, "partly_crystallised": false, "strongest_bragg_peak_of_the_cations": 0.123, "mean_atom_of_the_channel_faces": {"bonds_to_insulator_anions": 2.0, "bonds_to_insulator_cations": 0.125, "bonds_along_the_face": 0.0, "share_with_under_four_bonds": 0.125}, "largest_force_left_ev_angstrom": 0.528, "quench_ps": 14.1, "structure_from_learned_potential": {"lattice_angstrom": [[11.782, 0.0, 0.0], [0.0, 11.782, 0.0], [0.0, 0.0, 35.352]], "sites_fractional": [["Ga", 0.0086, 0.0178, 0.4081], ["In", 0.2971, 0.2958, 0.4236], ["Ga", 0.0073, 0.5071, 0.4161], ["In", 0.2379, 0.7307, 0.4204], ["Ga", 0.5256, 0.0161, 0.4073], ["In", 0.7274, 0.2413, 0.4179], ["Ga", 0.505, 0.5136, 0.4175], ["In", 0.707, 0.722, 0.416], ["As", 0.1268, 0.3742, 0.3783], ["As", 0.3831, 0.1384, 0.3763], ["As", 0.1195, 0.8723, 0.3763], ["As", 0.3823, 0.6296, 0.3751], ["As", 0.6083, 0.3785, 0.3748], ["As", 0.886, 0.1395, 0.3734], ["As", 0.6125, 0.8641, 0.3697], ["As", 0.8772, 0.6244, 0.3769], ["Ga", 0.0089, 0.2548, 0.3336], ["In", 0.254, 0.0056, 0.3346], ["Ga", 0.9945, 0.7472, 0.3343], ["In", 0.2491, 0.4998, 0.3335], ["Ga", 0.4995, 0.2518, 0.3333], ["In", 0.7511, 0.0024, 0.3359], ["Ga", 0.4959, 0.749, 0.3312], ["In", 0.7494, 0.4968, 0.3343], ["As", 0.1151, 0.125, 0.2916], ["As", 0.385, 0.375, 0.2916], ["As", 0.1151, 0.625, 0.2916], ["As", 0.385, 0.875, 0.2916], ["As", 0.6151, 0.125, 0.2916], ["As", 0.885, 0.375, 0.2916], ["As", 0.6151, 0.625, 0.2916], ["As", 0.885, 0.875, 0.2916], ["Ga", 0.0, 0.0, 0.2499], ["In", 0.25, 0.25, 0.2499], ["Ga", 0.0, 0.5, 0.2499], ["In", 0.25, 0.75, 0.2499], ["Ga", 0.5, 0.0, 0.2499], ["In", 0.75, 0.25, 0.2499], ["Ga", 0.5, 0.5, 0.2499], ["In", 0.75, 0.75, 0.2499], ["As", 0.1151, 0.375, 0.2083], ["As", 0.385, 0.125, 0.2083], ["As", 0.1151, 0.875, 0.2083], ["As", 0.385, 0.625, 0.2083], ["As", 0.6151, 0.375, 0.2083], ["As", 0.885, 0.125, 0.2083], ["As", 0.6151, 0.875, 0.2083], ["As", 0.885, 0.625, 0.2083], ["Ga", 0.0, 0.25, 0.1666], ["In", 0.25, 0.0, 0.1666], ["Ga", 0.0, 0.75, 0.1666], ["In", 0.25, 0.5, 0.1666], ["Ga", 0.5, 0.25, 0.1666], ["In", 0.75, 0.0, 0.1666], ["Ga", 0.5, 0.75, 0.1666], ["In", 0.75, 0.5, 0.1666], ["As", 0.1151, 0.125, 0.125], ["As", 0.385, 0.375, 0.125], ["As", 0.1151, 0.625, 0.125], ["As", 0.385, 0.875, 0.125], ["As", 0.6151, 0.125, 0.125], ["As", 0.885, 0.375, 0.125], ["As", 0.6151, 0.625, 0.125], ["As", 0.885, 0.875, 0.125], ["Ga", 0.0024, 0.0024, 0.0851], ["In", 0.2432, 0.2523, 0.0812], ["Ga", 0.0043, 0.4979, 0.084], ["In", 0.2552, 0.7442, 0.0831], ["Ga", 0.4987, 0.0017, 0.0866], ["In", 0.7517, 0.248, 0.0829], ["Ga", 0.5041, 0.4995, 0.0834], ["In", 0.7538, 0.7431, 0.0849], ["As", 0.1108, 0.3822, 0.0389], ["As", 0.3783, 0.1091, 0.0444], ["As", 0.1227, 0.8808, 0.0444], ["As", 0.3855, 0.6154, 0.0394], ["As", 0.6282, 0.3845, 0.0414], ["As", 0.8961, 0.127, 0.0433], ["As", 0.618, 0.878, 0.0486], ["As", 0.8824, 0.613, 0.0435], ["Ga", 0.9908, 0.2625, 0.9956], ["In", 0.2651, 0.9737, 0.9953], ["Ga", 0.9872, 0.7602, 0.0115], ["In", 0.2681, 0.4714, 0.9949], ["Ga", 0.4733, 0.2717, 0.018], ["In", 0.766, 0.9891, 0.0082], ["Ga", 0.4984, 0.7592, 0.0084], ["In", 0.7842, 0.4796, 0.9923], ["O", 0.6527, 0.6301, 0.7306], ["O", 0.0836, 0.6386, 0.4361], ["O", 0.0764, 0.5095, 0.7007], ["Ge", 0.7341, 0.8125, 0.5012], ["N", 0.6883, 0.9445, 0.7803], ["O", 0.862, 0.0407, 0.7491], ["O", 0.0134, 0.1902, 0.5672], ["Ge", 0.445, 0.3075, 0.8479], ["B", 0.877, 0.642, 0.5235], ["O", 0.3527, 0.5052, 0.6678], ["B", 0.2633, 0.1923, 0.508], ["O", 0.1506, 0.1979, 0.5196], ["O", 0.3085, 0.4025, 0.7217], ["B", 0.7842, 0.2662, 0.9515], ["B", 0.3008, 0.4113, 0.683], ["O", 0.251, 0.074, 0.9474], ["N", 0.1675, 0.6352, 0.8021], ["O", 0.216, 0.0136, 0.8411], ["O", 0.0624, 0.6958, 0.9718], ["O", 0.6095, 0.7309, 0.5052], ["O", 0.6593, 0.9895, 0.9572], ["O", 0.4663, 0.4287, 0.8193], ["O", 0.3405, 0.1585, 0.5365], ["B", 0.7067, 0.7015, 0.7053], ["O", 0.0868, 0.4768, 0.7671], ["O", 0.0461, 0.3252, 0.7292], ["O", 0.5168, 0.1209, 0.4768], ["O", 0.8804, 0.3542, 0.6296], ["B", 0.0698, 0.4397, 0.7314], ["B", 0.6916, 0.7131, 0.955], ["B", 0.5698, 0.6381, 0.484], ["O", 0.167, 0.6841, 0.7227], ["O", 0.0556, 0.0549, 0.9234], ["B", 0.5995, 0.941, 0.7519], ["O", 0.4437, 0.87, 0.5735], ["Ge", 0.2098, 0.3596, 0.614], ["B", 0.6883, 0.0908, 0.9384], ["O", 0.6609, 0.0852, 0.4107], ["O", 0.4844, 0.4223, 0.753], ["B", 0.5306, 0.8649, 0.609], ["B", 0.0751, 0.5577, 0.7938], ["B", 0.1368, 0.1422, 0.9367], ["B", 0.5219, 0.4625, 0.788], ["B", 0.8046, 0.464, 0.5517], ["O", 0.3646, 0.1807, 0.9061], ["B", 0.5758, 0.6437, 0.6188], ["B", 0.3309, 0.9975, 0.8351], ["O", 0.7071, 0.3136, 0.9277], ["O", 0.9749, 0.5627, 0.8133], ["O", 0.7122, 0.9708, 0.6597], ["B", 0.6705, 0.611, 0.7678], ["O", 0.4498, 0.0535, 0.9491], ["B", 0.0383, 0.9468, 0.9319], ["B", 0.9194, 0.361, 0.4627], ["O", 0.8744, 0.8538, 0.987], ["O", 0.2124, 0.9374, 0.4998], ["Ge", 0.0634, 0.7028, 0.4812], ["B", 0.035, 0.6849, 0.6284], ["B", 0.6705, 0.9231, 0.6905], ["O", 0.7998, 0.5549, 0.5282], ["O", 0.7165, 0.9471, 0.5206], ["N", 0.5569, 0.311, 0.8799], ["O", 0.7772, 0.7687, 0.9354], ["O", 0.6902, 0.7954, 0.8322], ["O", 0.3579, 0.0996, 0.6005], ["O", 0.3617, 0.8086, 0.5165], ["N", 0.212, 0.2365, 0.584], ["Ge", 0.257, 0.6755, 0.762], ["B", 0.9786, 0.0528, 0.75], ["O", 0.8494, 0.138, 0.5326], ["N", 0.3318, 0.4525, 0.6013], ["O", 0.2631, 0.0615, 0.7162], ["B", 0.2445, 0.6054, 0.9177], ["O", 0.7785, 0.8256, 0.4554], ["O", 0.3162, 0.8081, 0.774], ["O", 0.042, 0.9108, 0.8384], ["O", 0.8024, 0.8278, 0.6213], ["O", 0.2121, 0.7353, 0.4817], ["O", 0.6145, 0.9935, 0.7169], ["O", 0.2153, 0.8207, 0.8554], ["N", 0.564, 0.3461, 0.512], ["O", 0.6739, 0.8127, 0.7036], ["O", 0.5004, 0.8809, 0.7581], ["B", 0.3078, 0.1665, 0.5732], ["B", 0.9844, 0.9559, 0.8093], ["O", 0.6097, 0.539, 0.7903], ["N", 0.3761, 0.997, 0.7968], ["O", 0.7587, 0.6688, 0.7851], ["B", 0.2435, 0.8226, 0.5117], ["O", 0.5619, 0.7567, 0.6191], ["O", 0.347, 0.4207, 0.5326], ["O", 0.3004, 0.3181, 0.8647], ["N", 0.0595, 0.3914, 0.619], ["Ge", 0.3497, 0.9532, 0.6044], ["N", 0.3998, 0.4269, 0.4459], ["O", 0.2145, 0.8973, 0.602], ["B", 0.1616, 0.0866, 0.7197], ["B", 0.3964, 0.8939, 0.7752], ["O", 0.6284, 0.9325, 0.5983], ["O", 0.0392, 0.9995, 0.778], ["N", 0.5966, 0.6142, 0.4454], ["O", 0.776, 0.1457, 0.9572], ["O", 0.2959, 0.2116, 0.4733], ["B", 0.9463, 0.4047, 0.6009], ["O", 0.4113, 0.8652, 0.9802], ["B", 0.7437, 0.9332, 0.6224], ["O", 0.1223, 0.8799, 0.9497], ["O", 0.2157, 0.7162, 0.929], ["O", 0.5917, 0.7759, 0.964], ["N", 0.8616, 0.3305, 0.9742], ["B", 0.1593, 0.8105, 0.5815], ["O", 0.032, 0.667, 0.8679], ["B", 0.4345, 0.8779, 0.533], ["Ge", 0.7972, 0.6871, 0.6335], ["O", 0.9314, 0.6327, 0.623], ["O", 0.0035, 0.241, 0.6694], ["O", 0.5405, 0.882, 0.8995], ["O", 0.7324, 0.2021, 0.483], ["O", 0.5153, 0.4304, 0.5722], ["B", 0.1571, 0.9153, 0.8448], ["O", 0.6343, 0.1329, 0.9085], ["B", 0.9504, 0.6374, 0.8423], ["O", 0.0945, 0.673, 0.6617], ["O", 0.0035, 0.8376, 0.478], ["O", 0.6852, 0.6012, 0.6163], ["Ge", 0.5982, 0.1993, 0.5078], ["O", 0.3728, 0.3363, 0.9894], ["B", 0.629, 0.2548, 0.903], ["O", 0.6216, 0.1436, 0.5533], ["O", 0.0346, 0.0592, 0.4563], ["Ge", 0.7031, 0.0224, 0.5622], ["B", 0.3911, 0.5132, 0.6309], ["B", 0.9858, 0.3246, 0.6433], ["B", 0.4872, 0.0079, 0.4809], ["B", 0.5988, 0.3962, 0.5479], ["O", 0.4987, 0.5695, 0.5051], ["O", 0.9351, 0.8922, 0.924], ["N", 0.0503, 0.119, 0.7234], ["O", 0.5746, 0.9546, 0.8373], ["B", 0.765, 0.7132, 0.8205], ["O", 0.0798, 0.7482, 0.6003], ["O", 0.1015, 0.1859, 0.9726], ["B", 0.3564, 0.1016, 0.9327], ["B", 0.8334, 0.2107, 0.5024], ["O", 0.4278, 0.1844, 0.8177], ["B", 0.3848, 0.4689, 0.7418], ["O", 0.3644, 0.5778, 0.754], ["O", 0.6943, 0.6074, 0.9676], ["Ge", 0.4446, 0.4329, 0.4936], ["O", 0.4877, 0.9671, 0.5176], ["O", 0.8417, 0.364, 0.4347], ["O", 0.8458, 0.684, 0.8462], ["B", 0.4247, 0.1087, 0.7891], ["B", 0.1232, 0.2123, 0.5567], ["O", 0.8685, 0.9541, 0.8097], ["O", 0.8401, 0.7492, 0.5296], ["B", 0.9584, 0.1119, 0.545], ["O", 0.9095, 0.4433, 0.5678], ["Ge", 0.52, 0.9187, 0.9466], ["Ge", 0.173, 0.6792, 0.851], ["Ge", 0.4386, 0.1104, 0.7049], ["O", 0.9867, 0.6184, 0.5123], ["B", 0.112, 0.6214, 0.6953], ["B", 0.8047, 0.9817, 0.778], ["O", 0.2618, 0.5198, 0.941], ["B", 0.653, 0.8943, 0.8176], ["O", 0.8013, 0.019, 0.5991], ["O", 0.4662, 0.9461, 0.4501], ["O", 0.7108, 0.3999, 0.559], ["O", 0.2572, 0.5927, 0.8791], ["Ge", 0.0687, 0.965, 0.4925], ["B", 0.0296, 0.2362, 0.706], ["B", 0.1302, 0.7595, 0.9496], ["O", 0.1751, 0.7875, 0.5446], ["O", 0.1675, 0.2229, 0.908], ["O", 0.2459, 0.33, 0.6628], ["O", 0.7887, 0.6586, 0.6828], ["O", 0.9145, 0.286, 0.4935], ["B", 0.8633, 0.8362, 0.9473], ["O", 0.4533, 0.917, 0.6372], ["O", 0.465, 0.133, 0.7533], ["B", 0.5053, 0.9382, 0.8677], ["O", 0.0077, 0.4341, 0.4616], ["B", 0.2716, 0.2429, 0.8925], ["B", 0.3982, 0.4344, 0.5668], ["O", 0.0077, 0.0119, 0.5352], ["O", 0.4851, 0.5759, 0.6254], ["O", 0.3957, 0.9758, 0.8665]]}, "structure_after_r2scan": {"lattice_angstrom": [[11.782, 0.0, 0.0], [0.0, 11.782, 0.0], [0.0, 0.0, 35.352]], "sites_fractional": [["Ga", 0.0117, 0.0039, 0.4076], ["In", 0.2862, 0.2818, 0.427], ["Ga", 0.9995, 0.4812, 0.4133], ["In", 0.2321, 0.7148, 0.4171], ["Ga", 0.5294, 0.0147, 0.4032], ["In", 0.7461, 0.2416, 0.4161], ["Ga", 0.5017, 0.4986, 0.4175], ["In", 0.702, 0.7117, 0.4167], ["As", 0.1313, 0.3639, 0.3753], ["As", 0.379, 0.1348, 0.3752], ["As", 0.1197, 0.8625, 0.3748], ["As", 0.3844, 0.6217, 0.3746], ["As", 0.6123, 0.3717, 0.375], ["As", 0.9014, 0.1371, 0.3735], ["As", 0.6163, 0.854, 0.3681], ["As", 0.8739, 0.6187, 0.376], ["Ga", 0.0118, 0.2559, 0.3317], ["In", 0.2507, 0.0016, 0.3346], ["Ga", 0.9893, 0.7434, 0.3341], ["In", 0.2494, 0.498, 0.3332], ["Ga", 0.4977, 0.2499, 0.3337], ["In", 0.7441, 0.014, 0.3417], ["Ga", 0.493, 0.7442, 0.3308], ["In", 0.7457, 0.4958, 0.3337], ["As", 0.1151, 0.125, 0.2916], ["As", 0.385, 0.375, 0.2916], ["As", 0.1151, 0.625, 0.2916], ["As", 0.385, 0.875, 0.2916], ["As", 0.6151, 0.125, 0.2916], ["As", 0.885, 0.375, 0.2916], ["As", 0.6151, 0.625, 0.2916], ["As", 0.885, 0.875, 0.2916], ["Ga", 0.0, 0.0, 0.2499], ["In", 0.25, 0.25, 0.2499], ["Ga", 0.0, 0.5, 0.2499], ["In", 0.25, 0.75, 0.2499], ["Ga", 0.5, 0.0, 0.2499], ["In", 0.75, 0.25, 0.2499], ["Ga", 0.5, 0.5, 0.2499], ["In", 0.75, 0.75, 0.2499], ["As", 0.1151, 0.375, 0.2083], ["As", 0.385, 0.125, 0.2083], ["As", 0.1151, 0.875, 0.2083], ["As", 0.385, 0.625, 0.2083], ["As", 0.6151, 0.375, 0.2083], ["As", 0.885, 0.125, 0.2083], ["As", 0.6151, 0.875, 0.2083], ["As", 0.885, 0.625, 0.2083], ["Ga", 0.0, 0.25, 0.1666], ["In", 0.25, 0.0, 0.1666], ["Ga", 0.0, 0.75, 0.1666], ["In", 0.25, 0.5, 0.1666], ["Ga", 0.5, 0.25, 0.1666], ["In", 0.75, 0.0, 0.1666], ["Ga", 0.5, 0.75, 0.1666], ["In", 0.75, 0.5, 0.1666], ["As", 0.1151, 0.125, 0.125], ["As", 0.385, 0.375, 0.125], ["As", 0.1151, 0.625, 0.125], ["As", 0.385, 0.875, 0.125], ["As", 0.6151, 0.125, 0.125], ["As", 0.885, 0.375, 0.125], ["As", 0.6151, 0.625, 0.125], ["As", 0.885, 0.875, 0.125], ["Ga", 0.0008, 0.0033, 0.0847], ["In", 0.2427, 0.2531, 0.0811], ["Ga", 0.0043, 0.4982, 0.0833], ["In", 0.2543, 0.7445, 0.0826], ["Ga", 0.4978, 0.0026, 0.0863], ["In", 0.7498, 0.2499, 0.0826], ["Ga", 0.5033, 0.4999, 0.0825], ["In", 0.7531, 0.7437, 0.0847], ["As", 0.1112, 0.3823, 0.0378], ["As", 0.3782, 0.1118, 0.0436], ["As", 0.1203, 0.8812, 0.044], ["As", 0.3821, 0.6139, 0.0379], ["As", 0.627, 0.3854, 0.0397], ["As", 0.8952, 0.1297, 0.0428], ["As", 0.6162, 0.8776, 0.048], ["As", 0.8807, 0.613, 0.0429], ["Ga", 0.9883, 0.2636, 0.9948], ["In", 0.2626, 0.9756, 0.9959], ["Ga", 0.9868, 0.7594, 0.0107], ["In", 0.2663, 0.4709, 0.9916], ["Ga", 0.4698, 0.2749, 0.0158], ["In", 0.7667, 0.9876, 0.0086], ["Ga", 0.4959, 0.7588, 0.0078], ["In", 0.7816, 0.4836, 0.9906], ["O", 0.6536, 0.6147, 0.7348], ["O", 0.0694, 0.6241, 0.428], ["O", 0.1189, 0.5227, 0.6945], ["Ge", 0.7276, 0.7936, 0.5021], ["N", 0.6795, 0.967, 0.7848], ["O", 0.8478, 0.071, 0.7551], ["O", 0.0161, 0.1687, 0.5661], ["Ge", 0.4373, 0.3094, 0.8504], ["B", 0.8695, 0.614, 0.5179], ["O", 0.3601, 0.4964, 0.6664], ["B", 0.2667, 0.1676, 0.509], ["O", 0.1541, 0.1845, 0.519], ["O", 0.3273, 0.3809, 0.7194], ["B", 0.7832, 0.2709, 0.9509], ["B", 0.3068, 0.4029, 0.6812], ["O", 0.2502, 0.0741, 0.9474], ["N", 0.154, 0.6468, 0.7968], ["O", 0.2081, 0.0136, 0.8379], ["O", 0.0614, 0.6938, 0.9711], ["O", 0.605, 0.7099, 0.5052], ["O", 0.6581, 0.9949, 0.9576], ["O", 0.4511, 0.4314, 0.8216], ["O", 0.3351, 0.122, 0.5379], ["B", 0.7047, 0.683, 0.7085], ["O", 0.0317, 0.5356, 0.7541], ["O", 0.0495, 0.3582, 0.7276], ["O", 0.5438, 0.0997, 0.4733], ["O", 0.8818, 0.36, 0.6276], ["B", 0.0681, 0.4731, 0.7249], ["B", 0.6892, 0.7177, 0.9538], ["B", 0.5679, 0.6181, 0.4837], ["O", 0.1831, 0.7078, 0.717], ["O", 0.0556, 0.0535, 0.9232], ["B", 0.6046, 0.9482, 0.7531], ["O", 0.4057, 0.8412, 0.5608], ["Ge", 0.2147, 0.3458, 0.6126], ["B", 0.6859, 0.0961, 0.9391], ["O", 0.6602, 0.0948, 0.3969], ["O", 0.4854, 0.4262, 0.7564], ["B", 0.5283, 0.8465, 0.6113], ["B", 0.0464, 0.597, 0.786], ["B", 0.1349, 0.1399, 0.9374], ["B", 0.5142, 0.4671, 0.7922], ["B", 0.8077, 0.4395, 0.5492], ["O", 0.3649, 0.1902, 0.9092], ["B", 0.5818, 0.6367, 0.6189], ["B", 0.3238, 0.9991, 0.8348], ["O", 0.7031, 0.3193, 0.9276], ["O", 0.9503, 0.6113, 0.8068], ["O", 0.7332, 0.9396, 0.6609], ["B", 0.6604, 0.6155, 0.7732], ["O", 0.4496, 0.0592, 0.951], ["B", 0.0384, 0.9449, 0.9317], ["B", 0.9544, 0.3465, 0.4608], ["O", 0.874, 0.8543, 0.9861], ["O", 0.2009, 0.9083, 0.4936], ["Ge", 0.0509, 0.6797, 0.4742], ["B", 0.0394, 0.6647, 0.625], ["B", 0.6796, 0.8974, 0.6917], ["O", 0.7936, 0.5269, 0.5245], ["O", 0.7142, 0.9211, 0.5259], ["N", 0.5646, 0.3087, 0.8757], ["O", 0.7735, 0.7744, 0.9342], ["O", 0.6722, 0.8188, 0.8362], ["O", 0.332, 0.0568, 0.6017], ["O", 0.3587, 0.7915, 0.4993], ["N", 0.2149, 0.2195, 0.5838], ["Ge", 0.2566, 0.6818, 0.7597], ["B", 0.9633, 0.0813, 0.7555], ["O", 0.8639, 0.1181, 0.5251], ["N", 0.341, 0.4369, 0.6006], ["O", 0.2522, 0.1219, 0.73], ["B", 0.2342, 0.6015, 0.914], ["O", 0.7599, 0.8244, 0.4559], ["O", 0.3277, 0.8053, 0.7739], ["O", 0.036, 0.9091, 0.8369], ["O", 0.8255, 0.7981, 0.6229], ["O", 0.1999, 0.7048, 0.4762], ["O", 0.6452, 0.9752, 0.7177], ["O", 0.2115, 0.8202, 0.8519], ["N", 0.5706, 0.3218, 0.5116], ["O", 0.6562, 0.7846, 0.6987], ["O", 0.5023, 0.8921, 0.756], ["B", 0.3004, 0.1336, 0.5747], ["B", 0.9759, 0.9675, 0.811], ["O", 0.5984, 0.5462, 0.7965], ["N", 0.3773, 0.9985, 0.7974], ["O", 0.7341, 0.6904, 0.7895], ["B", 0.2392, 0.794, 0.5043], ["O", 0.5894, 0.7491, 0.6087], ["O", 0.3536, 0.3941, 0.5328], ["O", 0.2964, 0.3246, 0.8681], ["N", 0.0636, 0.3804, 0.6162], ["Ge", 0.3354, 0.9093, 0.5978], ["N", 0.402, 0.4048, 0.4455], ["O", 0.1986, 0.8543, 0.5996], ["B", 0.1477, 0.132, 0.733], ["B", 0.4015, 0.8978, 0.7753], ["O", 0.5699, 0.9465, 0.5969], ["O", 0.0278, 0.0181, 0.7802], ["N", 0.5944, 0.5989, 0.4444], ["O", 0.7759, 0.1511, 0.956], ["O", 0.3067, 0.1863, 0.4746], ["B", 0.9522, 0.397, 0.5979], ["O", 0.4084, 0.8669, 0.9806], ["B", 0.7836, 0.9049, 0.628], ["O", 0.1227, 0.8775, 0.9488], ["O", 0.2073, 0.7125, 0.9252], ["O", 0.5893, 0.7799, 0.9634], ["N", 0.8627, 0.3358, 0.9719], ["B", 0.1556, 0.7712, 0.5757], ["O", 0.0224, 0.6755, 0.8656], ["B", 0.4193, 0.8574, 0.5226], ["Ge", 0.8079, 0.6608, 0.6407], ["O", 0.9389, 0.6038, 0.6282], ["O", 0.9946, 0.2552, 0.6724], ["O", 0.5314, 0.8922, 0.9006], ["O", 0.7487, 0.1974, 0.4782], ["O", 0.524, 0.4144, 0.5712], ["B", 0.1512, 0.9146, 0.8425], ["O", 0.6284, 0.1389, 0.9097], ["B", 0.9349, 0.6652, 0.8408], ["O", 0.1056, 0.687, 0.6563], ["O", 0.9911, 0.8153, 0.4732], ["O", 0.6859, 0.5854, 0.6257], ["Ge", 0.618, 0.1788, 0.5063], ["O", 0.3748, 0.3387, 0.9847], ["B", 0.6287, 0.2586, 0.9033], ["O", 0.6414, 0.1271, 0.5518], ["O", 0.0234, 0.0399, 0.4564], ["Ge", 0.6796, 0.9907, 0.5672], ["B", 0.3966, 0.5055, 0.6293], ["B", 0.9848, 0.3286, 0.6429], ["B", 0.4978, 0.991, 0.4764], ["B", 0.6054, 0.3726, 0.5474], ["O", 0.4997, 0.5449, 0.5037], ["O", 0.9356, 0.8911, 0.9231], ["N", 0.0342, 0.154, 0.7313], ["O", 0.567, 0.9845, 0.8418], ["B", 0.7461, 0.7364, 0.8247], ["O", 0.0731, 0.6993, 0.5903], ["O", 0.0994, 0.1824, 0.9733], ["B", 0.3562, 0.1071, 0.9348], ["B", 0.8523, 0.1956, 0.4971], ["O", 0.4109, 0.186, 0.8216], ["B", 0.3853, 0.461, 0.7421], ["O", 0.3441, 0.5654, 0.7508], ["O", 0.6916, 0.6104, 0.965], ["Ge", 0.449, 0.4066, 0.4935], ["O", 0.4886, 0.9443, 0.5116], ["O", 0.8736, 0.3707, 0.4329], ["O", 0.8316, 0.7101, 0.8491], ["B", 0.4225, 0.1127, 0.7925], ["B", 0.1252, 0.1961, 0.5564], ["O", 0.8605, 0.9708, 0.8136], ["O", 0.8384, 0.7218, 0.5256], ["B", 0.9651, 0.0914, 0.5422], ["O", 0.9164, 0.4261, 0.5634], ["Ge", 0.5181, 0.923, 0.9484], ["Ge", 0.1623, 0.6806, 0.8476], ["Ge", 0.4041, 0.1856, 0.7149], ["O", 0.9726, 0.5873, 0.5019], ["B", 0.1359, 0.6397, 0.6898], ["B", 0.7945, 0.0056, 0.7832], ["O", 0.2547, 0.5155, 0.9371], ["B", 0.6419, 0.9207, 0.822], ["O", 0.7943, 0.983, 0.599], ["O", 0.471, 0.9391, 0.4439], ["O", 0.7181, 0.3724, 0.5582], ["O", 0.2425, 0.5884, 0.8749], ["Ge", 0.0579, 0.9391, 0.4908], ["B", 0.0215, 0.2631, 0.7089], ["B", 0.1281, 0.7572, 0.9484], ["O", 0.1831, 0.7557, 0.5392], ["O", 0.1644, 0.2232, 0.9089], ["O", 0.2472, 0.3235, 0.6619], ["O", 0.8006, 0.6463, 0.6903], ["O", 0.9374, 0.2674, 0.4888], ["B", 0.862, 0.8379, 0.9465], ["O", 0.4281, 0.8542, 0.632], ["O", 0.4673, 0.1468, 0.7579], ["B", 0.4952, 0.9537, 0.8704], ["O", 0.052, 0.4043, 0.4573], ["B", 0.269, 0.2481, 0.8957], ["B", 0.4062, 0.4152, 0.5664], ["O", 0.0136, 0.9882, 0.5353], ["O", 0.4814, 0.5814, 0.6219], ["O", 0.3826, 0.981, 0.8676]]}, "definitions": "The barrier for holes is the channel's valence edge less the insulator's, and that for electrons is the insulator's conduction edge less the channel's. By our own rule, the glass's valence edge passes over one filled level for every 20 anions, which in oxides usually puts it 0.2 to 0.7 eV under the highest, and with nitrogen can put it further. Its conduction edge passes over up to as many empty levels that are spread over fewer than ten atoms.", "notes_on_the_results": {"why_null": "Most of this design's stacks have no gap, so charge can cross their interfaces and pin the line-up. The mean barriers are left null, as are those of each stack with no gap."}, "run_times": ["r²SCAN and HSE06 on the channel's crystal in our DFT code (8 atoms): 279 s on 16 vCPUs (AMD EPYC).", "melt, quench and vibrations of the glass with PET-MAD, 6 runs (126 atoms): 2,555 to 2,864 s each on 4 vCPUs (AMD EPYC).", "r²SCAN relaxation of the glass in our DFT code, 6 runs (126 atoms): 350 to 715 s each on 16 vCPUs (AMD EPYC, Intel Xeon).", "levels of the glass in our DFT code, once with HSE06 and twice with dielectric-dependent PBE0, 6 runs (126 atoms): 288 to 702 s each on 16 vCPUs (AMD EPYC, Intel Xeon).", "melt and quench of the insulator on the channel with PET-MAD, 10 runs (276 atoms): 742 to 2,547 s each on 16 vCPUs (AMD EPYC, Intel Xeon).", "r²SCAN relaxation of the stack in our DFT code, 10 runs (276 atoms): 318 to 1,086 s each on 16 vCPUs (AMD EPYC, Intel Xeon)."]}